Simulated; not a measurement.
{"formula": "SrCoNiP2", "space_group": "I-4m2", "property": "magnetic ground state among collinear orders", "method": {"name": "r²SCAN", "program": "dft", "known_error": "On metals of V to Ni other than oxides and halides in our tests, it told rightly whether a magnet has a net moment or is an antiferromagnet in 82 of 96, made strong magnets' net moments 14% too large on average, and gave moments to 13 of 22 that have no magnetic order. Its competing phases and elements may have used any of our builds. Put on one zero, their energies agreed within 0.13 meV per atom in nine of ten, but about one magnetic run in fifty ended in another state."}, "notes": ["The moments are spins alone, and a site's is that within a sphere whose radius is about 0.4 of its atom's shortest bond.", "r²SCAN puts the magnetic metals Cr, Fe and Co too low in energy beside many of their compounds, so one that has been made can seem unstable, most of all where that element is among its competing phases.", "Plain r²SCAN's moments in the antiferromagnetic metals that we tested were about right where the measured ones are large, but 1 to 2 μB too high where those are about 2 μB or less. Plain r²SCAN also gives moments, small or large, to many metals that have no magnetic order."], "caution": "Some of these results are doubtful; see the notes after them.", "structure": {"cell": {"a": 3.803, "c": 11.517}, "sites": [["Sr", "2a", 0, 0, 0], ["Co", "2c", 0, 0.5, 0.25], ["Ni", "2d", 0, 0.5, 0.75], ["P", "4e", 0, 0, 0.3507]], "relaxed_in": "r²SCAN", "starting_structure": "a calculated one from the Alexandria database"}, "values": {"magnetic_order": "antiferromagnetic", "kind_of_order_is_decided_in_this_method": false, "net_moment_μB_per_formula_unit": 0.0, "site_moments_μB": {"Co": [1.1, -1.1], "Ni": [0.33, -0.33]}, "list_of_orders": [{"order": "parallel spins", "energy_meV_per_magnetic_atom": 0}, {"order": "the ground state's order (spins opposed in none of the Co–Co pairs at 3.80 Å and all at 6.36 Å)", "energy_meV_per_magnetic_atom": 1.2}, {"order": "spins opposed in 1/4 of the Co–Co pairs at 3.80 Å and 1/4 at 6.36 Å", "energy_meV_per_magnetic_atom": 17.1}, {"order": "spins opposed in all of the Co–Co pairs at 3.80 Å and half at 6.36 Å", "energy_meV_per_magnetic_atom": 19.7}]}, "ground_state": {"method": "r²SCAN", "program": "dft", "energy_above_hull_meV_per_atom": 6}, "notes_on_the_results": {"notes": ["By their coarse meshes of k-points, the list's energies can be several meV off.", "The magnetic order is undecided, since the lowest states are too close to rank with confidence. One of them has a net moment of 1.6 μB per formula unit, and the values are for another. Spins are parallel out to 5.38 Å, and opposed in all of the Co–Co pairs at 6.36 Å and in none at 7.61 Å. The spins form alternating (001) layers, 5.8 Å apart.", "This is the lowest state found from seven collinear starts. The list's distances and energies, per Co, are from rougher runs with fewer k-points, on the structure relaxed from parallel spins. With the full k-points, and relaxed only where that promised a gain, this state lies 2.1 meV per Co below parallel spins. Relaxing this order promised next to no gain, so its structure is the one to which the parallel start relaxed. The list leaves out further states, from +52 up."]}}